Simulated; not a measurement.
{"title": "A matched pair for the selective deposition of Ru: Ru(chd)(CO)₃, with hexyne as the inhibitor, on TiN(100) and on Si₃N₄", "precursor": "Ru(chd)(CO)₃ [tricarbonyl(1,3-cyclohexadiene)ruthenium]", "inhibitor": "hexyne [3-hexyne]", "co-reactant": "H₂ [hydrogen]", "series": ["Selective deposition: each precursor, after hexyne [3-hexyne], on two surfaces. The first is bare TiN(100), and the second is amorphous Si₃N₄ with 4.3 NH₂ and 4.3 NH per nm²", "Selective deposition: Ru(chd)(CO)₃ [tricarbonyl(1,3-cyclohexadiene)ruthenium], after each inhibitor, on two surfaces. The first is bare TiN(100), and the second is amorphous Si₃N₄ with 4.3 NH₂ and 4.3 NH per nm²"], "method": "Plane-wave PAW DFT, on periodic slabs. Learned potentials quenched any glass and proposed the poses and paths, and r²SCAN+rVV10 refined the lowest, so it gives the structures, bond lengths and charges. The other functionals' energies are single points on those structures, with hybrids only where the slab has a gap. A lower pose or path may exist, and only a few sorts of first reaction were searched. On a layer those were up to three sorts at what is left of the surface, and one attack on the inhibitor.", "known_errors": "Such calculations failed our test of whether they predict a measured selectivity. A kinetic rule, which we fixed beforehand, turned their energies into a call of growth on one surface, on the other, or with no selectivity. It was right for 22 of 50 published cases (44%), where always saying “no selectivity” is right for 25. Of the 25 selective cases it got 6 and had 3 backwards, and it called 9 of the other 25 selective. Where all the functionals agreed it was right for 19 of 38. On 24 further cases it got 11, as does that same guess. This tests the slabs, the energies and that rule together, and says nothing of any one energy's accuracy. The simpler comparisons of rates that are given here weren't tested themselves, and neither they nor the methods' agreement should be read as a forecast of whether or where a film grows. Each surface is one small, ideal patch, which is taken to stay as it is. A rate is that of the most reactive site that was found, however scarce, so a face with few such sites can seem as reactive as one with many. Steps, grain boundaries, dirt, later reactions, the precursor's decomposition in the gas and the growth of nuclei are left out, so a ratio of first steps' rates isn't a film's selectivity. This method's transition states missed our check against measurements: r²SCAN+rVV10 put 18 of 19, mostly of small molecules on silicon and metals, lower against the gas than experiments do, and was off by 0.38 eV on average (76% of their mean size, or 3.7 decades in a rate at 250 °C), and rev-vdW-DF2 by 0.30 eV (59%). A second check judged r²SCAN+rVV10's mean errors by pass marks that we fixed beforehand. Its measurements are mostly of small molecules, and its desorptions mostly of weakly bound ones, near 200 K. The 55 free-energy barriers to desorption from metals were 22% off, mostly too high, which passes, but is no better than guessing one value for all (rev-vdW-DF2 was 30% off, mostly too low, and misses). Without Au and Ag r²SCAN+rVV10's error is 32%, which would miss. The 31 on bare oxides and graphite were 18% off, which passes (rev-vdW-DF2 was 29% off, and misses). The 20 prefactors of desorption were 1.5 decades off, mostly too high, which only just passes, but is no better than guessing one value for all. The 16 free-energy barriers to a first reaction on metals were 26% off, mostly too low, which misses (rev-vdW-DF2 was 26% off, mostly too low, and misses). The 14 free-energy barriers to a layer's decomposition on metals were 51% off, mostly too high, which misses, and is no better than guessing one value for all (rev-vdW-DF2 was 50% off, and misses). The worst was four times too high, in a perfect layer that left its fragments no free site, and 3 more layers gave no value. The 10 chances that a precursor reacts at a collision were 4.2 decades off, too high in 8, which misses, and is no better than guessing one value for all (rev-vdW-DF2 was 4.0 decades off, too high in 8, and misses). About half of those references are our estimates from the dose that saturates a face, whereas the calculation is for its best site. The 12 chances that H₂ or CH₄ reacts at a collision with a metal were 1.6 decades off, too high in 12, which passes (rev-vdW-DF2 was 1.0 decades off, too high in 10, and passes). The 43 full layers' densities were 27% off, which misses. On metals the outcome was right for 42 of 43 molecules that react on heating, and 18 of 27 that leave whole, which misses. Another 5 of its slowest cases hadn't ended. No rate was checked for a precursor of Mo, Ru or Hf, on a native oxide, or for any precursor on a layer. The Si₃N₄ slab isn't in its lowest form. The values here count from the slab as it was prepared, unless they say otherwise.", "definitions": "Energies are electronic ones, in eV, with no zero-point term. A binding energy, a top and a reaction energy count from the surface and the molecule apart, and are negative where they lie lower. A reaction's top is its highest saddle, or what stands in for one, and its products may lie higher still. Its barrier is that top above the whole molecule's bound state, as it's given. No barrier was searched between that state and the gas or a path's start, so the desorption barrier is taken as the binding's size. A reaction's values are those of the site where its path was followed, and its product may lie lower at another. A table of the fastest reaction's rates takes each method's own fastest at each temperature. But on a layer each reaction's way in from the gas was followed too, and gives the top where it's the harder step. A layer's loss counts from the intact layer, with any co-reactant apart. It's that of one of the better-held molecules, so a weaker one may go sooner, and the last ones later. A method that has no value for it is given r²SCAN+rVV10's in the fates. Those and the uptakes are a freshly dosed layer's, before any co-reactant. A star marks what is bound to the surface, and ·H a molecule or ligand that has taken up a hydrogen.", "rates": {"about": "Rates are by transition-state theory, from each named method's energies on r²SCAN+rVV10's structures, with a value for each temperature. The spread is the range of the methods' logarithms. rev-vdW-DF2 and optB88-vdW are close kin, so their agreement shows little. Gases are ideal, with their translation, rigid rotation, symmetry number and spin. Calculated vibrations are r²SCAN+rVV10's harmonic ones, of the whole molecule and of the surface's light atoms that it engages. A small imaginary one counts as real, and any under 50 cm⁻¹ is raised to that. Estimated vibrations come from a rule of ours, which turns a gas's rigid motions into soft vibrations and is fitted to calculated ones, so their prefactors are only typical ones. On 919 calculated states, most of them outside that fit, it misses the free energy's thermal part by 12% on average (about 13-fold in a rate at 280 °C), and by far more with bulky ligands, so it's shifted to match a like calculated state where there is one. For a bulky precursor that is bonded or reacting on an insulator's layer, that shift instead comes from fits of ours to how tightly its structure is held, made on about 4,000 calculated states. With each face left out in turn, they miss those states' thermal part by 5% on average (about threefold in a rate at 250 °C). They're less sure in the most crowded states, and at a top that is no saddle. On a conductor's layer the same fits are used, and are less sure, since they were made on insulators. They're corrected there by half of their mean miss on the clean face, for that precursor or else for others. Every site is taken to cover 0.2 nm², to match the calculated one, to ignore its neighbours and to trap each molecule that strikes it while it's empty. Desorption follows from that by detailed balance. “At once” marks a constant over kT/h, about 10¹³ s⁻¹, where this theory fails and no spread is given. A reaction's rate is how fast an unreacted site is converted for good, if that were its only reaction. A product can fall back until its by-product leaves, or until a further step uses it up, which is assumed to take a second. Only the time that a site spends unreacted is counted, so a rate can exceed that step's. A layer's group that leaves as a molecule counts as lost only once it's in the gas. An H atom that splits off an arriving molecule on a metal is assumed not to return. The rate includes the wait for a molecule, so it can't exceed the collisions, and methods that all reach that limit may still differ on the barrier. Tunnelling, other conformers and a weakly bound molecule's free gliding are left out, so the spread isn't the whole error. These are single steps on an ideal face, and not rates of growth.", "celsius": [150, 250, 350], "pressures_Pa": {"precursor": 10, "inhibitor": 100, "co-reactant": 100}}, "surfaces": {"TiN(100)": {"is": "bare TiN(100)", "work_function_eV": {"r²SCAN+rVV10": 2.79}}, "Si₃N₄": {"is": "amorphous Si₃N₄ with 4.3 NH₂ and 4.3 NH per nm²", "note": "This is one patch of 1.2 nm² of one glass, whose sites differ from each other and from other patches'. Its top has tetrahedra that share an edge, which may be unusually reactive.", "slab's_band_edges_from_the_vacuum_eV": {"r²SCAN+rVV10": {"highest_filled": -4.53, "lowest_empty": -0.76}, "HSE06-D3(BJ)": {"highest_filled": -5.15, "lowest_empty": -0.75}}}}, "precursor_on_the_clean_surfaces": {"Si₃N₄": {"cell": "1.16 nm², 105 atoms before the gas, 1×1 k-points and 540 eV", "whole_molecule": {"held_by": "no bond or hydrogen bond, going by distances", "shortest_distances_Å": {"its H to the face's Si": 2.97}, "bader_charge_of_the_bound_molecule_e": -0.03, "binding_energy_eV": {"r²SCAN+rVV10": -0.8, "rev-vdW-DF2": -0.69, "optB88-vdW": -0.92, "HSE06-D3(BJ)": -0.9, "ωB97M-V": -0.86, "spread": "0.23 eV (29%)"}, "vibrations": "calculated", "desorption": {"log10_prefactor_per_second_at_250_C": 17.8, "log10_rate_constant_per_second": {"r²SCAN+rVV10": [9.5, 11.1, 12.2], "rev-vdW-DF2": [10.8, 12.2, 13.0], "optB88-vdW": [8.1, 10.0, 11.2], "HSE06-D3(BJ)": [8.3, 10.1, 11.3], "ωB97M-V": [8.7, 10.5, 11.6], "spread": [2.7, 2.2, 1.8]}}}, "fastest_reaction_by_r²SCAN+rVV10_at_250_C": {"equation": "Ru(chd)(CO)₃ → Ru(chd)(CO)₂* + CO", "sort": "loss of its CO to the gas", "lengths_at_its_top_Å": {"Ru–C, parting": 2.69, "Ru–N, forming": 2.78}, "reaction_energy_with_the_by_product_in_the_gas_eV": {"r²SCAN+rVV10": 0.45, "rev-vdW-DF2": 0.5, "optB88-vdW": 0.3, "HSE06-D3(BJ)": 0.29, "ωB97M-V": 0.18, "spread": "0.32 eV (71%)"}, "desorption_barrier_of_the_by_product_eV": {"r²SCAN+rVV10": 0.2, "rev-vdW-DF2": 0.19, "optB88-vdW": 0.23, "HSE06-D3(BJ)": 0.21, "ωB97M-V": 0.19, "spread": "0.04 eV (20%)"}, "vibrations": "calculated", "log10_prefactor_per_second_at_250_C": 13.2}, "other_reactions": [{"equation": "Ru(chd)(CO)₃ → RuC₉H₈O₃(NH₂)*, with what it took from the face in brackets"}, {"equation": "N–H* + Ru(chd)(CO)₃ → N–Ru(CO)₃(chd·H)*", "notes_on_the_results": {"doubts": ["At 250 °C its product mostly falls back."]}}]}}, "inhibitor_on_the_clean_surfaces": {"TiN(100)": {"cell": "1.16 nm², 104 atoms before the gas, 3×3 k-points and 510 eV", "whole_molecule": {"held_by": "2 bonds between its C and the face's Ti", "shortest_distances_Å": {"its C to the face's Ti": 2.04}, "its_most_stretched_bond": "C–C, by 9%", "bader_charge_of_the_bound_molecule_e": -0.81, "binding_energy_eV": {"r²SCAN+rVV10": -1.14, "rev-vdW-DF2": -0.75, "optB88-vdW": -0.95, "spread": "0.39 eV (34%)"}, "vibrations": "calculated", "desorption": {"log10_prefactor_per_second_at_250_C": 17.9, "log10_rate_constant_per_second": {"r²SCAN+rVV10": [4.8, 7.4, 9.0], "rev-vdW-DF2": [9.4, 11.1, 12.2], "optB88-vdW": [7.0, 9.1, 10.5], "spread": [4.6, 3.7, 3.2]}}}, "fastest_reaction_by_r²SCAN+rVV10_at_250_C": {"equation": "hexyne → C₆H₉* + H*, by C–H scission, on the face's metal atoms", "doubts": ["Some of these results are doubtful; see the notes after them."], "sort": "scission of one of its C–H bonds on the face's metal atoms", "lengths_at_its_top_Å": {"C–H, parting": 1.64}, "bader_charge_of_the_gas's_atoms_at_its_end_e": -1.1, "reaction_energy_eV": {"r²SCAN+rVV10": -0.83, "rev-vdW-DF2": -0.46, "optB88-vdW": -0.69, "spread": "0.37 eV (45%)"}, "vibrations": "calculated", "log10_prefactor_per_second_at_250_C": 13.6, "notes_on_the_results": {"doubts": ["By r²SCAN+rVV10 at 250 °C its H could return within a second, so its rate holds only if that H is carried off.", "Its reaction energy is that of a lower form of the product, to which no way was calculated."]}}, "other_reactions": [{"equation": "hexyne → C₆H₁₀*, with new covalent bonds", "r²SCAN+rVV10": {"reaction_energy_eV": -0.85}, "notes_on_the_results": {"doubts": ["At 250 °C its product mostly falls back."]}}, {"equation": "hexyne → C₆H₉* + H*, by C–H scission, with the H going to the face's N", "r²SCAN+rVV10": {"reaction_energy_eV": -0.33}, "notes_on_the_results": {"doubts": ["At 250 °C its product mostly falls back."]}}]}, "Si₃N₄": {"cell": "1.16 nm², 105 atoms before the gas, 1×1 k-points and 510 eV", "whole_molecule": {"held_by": "no bond or hydrogen bond, going by distances", "shortest_distances_Å": {"its C to the face's H": 2.4}, "bader_charge_of_the_bound_molecule_e": 0.0, "binding_energy_eV": {"r²SCAN+rVV10": -0.74, "rev-vdW-DF2": -0.69, "optB88-vdW": -0.89, "HSE06-D3(BJ)": -0.83, "ωB97M-V": -0.82, "spread": "0.20 eV (27%)"}, "vibrations": "calculated", "desorption": {"log10_prefactor_per_second_at_250_C": 16.9, "log10_rate_constant_per_second": {"r²SCAN+rVV10": [9.3, 10.7, 11.7], "rev-vdW-DF2": [9.9, 11.2], "optB88-vdW": [7.5, 9.3, 10.5], "HSE06-D3(BJ)": [8.3, 9.9, 11.0], "ωB97M-V": [8.4, 10.0, 11.1]}}}, "fastest_reaction_by_r²SCAN+rVV10_at_250_C": {"equation": "N–H* + hexyne → N–(hexyne·H)*", "doubts": ["Some of these results are doubtful; see the notes after them."], "sort": "addition of the face's N–H across its C≡C bond", "lengths_at_its_top_Å": {"N–H, parting": 1.05, "H–C, forming": 1.93, "C–N, forming": 1.87}, "bader_charge_of_the_gas's_atoms_at_its_end_e": 0.39, "reaction_energy_eV": {"r²SCAN+rVV10": -1.73, "rev-vdW-DF2": -1.67, "optB88-vdW": -1.76, "HSE06-D3(BJ)": -1.84, "ωB97M-V": -1.67, "spread": "0.17 eV (10%)"}, "vibrations": "calculated", "log10_prefactor_per_second_at_250_C": 11.1, "notes_on_the_results": {"doubts": ["Its reaction energy is that of a lower form of the product, to which no way was calculated."]}}, "other_reactions": [{"equation": "hexyne → C₆H₁₀*, with new covalent bonds", "doubts": ["Some of these results are doubtful; see the notes after them."], "r²SCAN+rVV10": {"reaction_energy_eV": -1.77}, "notes_on_the_results": {"doubts": ["Bonds changed as its surface was relaxed, so that may differ from its description.", "Its reaction energy is that of a lower form of the product, to which no way was calculated."]}}]}}, "inhibitor_layers": {"TiN(100)": {"form": "a layer of C₆H₉ from hexyne, held by C–Ti bonds (hexyne → C₆H₉* + ½ H₂)", "doubts": ["Some of these results are doubtful; see the notes after them."], "molecules_in_the_cell": 5, "molecules_per_nm2": 2.8, "height_Å": 5.1, "bonds_to_the_face": {"C–Ti": {"for_each_molecule": 2.0, "mean_Å": 2.38}}, "share_of_the_face_hidden_from_above": 0.89, "widest_opening_from_above_Å": 1.5, "widest_opening_with_one_missing_Å": 4.6, "energy_of_adding_the_first_eV": {"r²SCAN+rVV10": -0.92, "rev-vdW-DF2": -0.7, "optB88-vdW": -0.86, "spread": "0.22 eV (24%)"}, "notes_on_the_results": {"doubts": ["The program warned of the cell with 1 molecule (density in vacuum).", "The program warned of the cell with 2 molecules (density in vacuum).", "The program warned of the cell with 3 molecules (density in vacuum).", "The program warned of the cell with 4 molecules (density in vacuum).", "The program warned of the cell with 5 molecules (density in vacuum).", "The program warned of the cell with 6 molecules (density in vacuum).", "The program warned of the layer with a hole (density in vacuum)."]}}, "Si₃N₄": {"no_layer": "No layer was built, since by r²SCAN+rVV10 the whole molecule leaves within a second even at 100 °C, and no reaction that was found would leave a lasting product within an hour at 1 kPa and up to 400 °C."}}, "precursor_on_a_full_layer": {"TiN(100)": {"cell": "1.78 nm², with 235 atoms in the slab and its layer, 2×2 k-points and a cutoff of 540 eV", "not_searched": ["No attack on the inhibitor was searched, since none of the usual sorts suits it and this precursor.", "The clean face's reaction Ru(chd)(CO)₃ → C₉H₇O₃Ru* + H*, by C–H scission, with the H going to the face's N wasn't searched here.", "The clean face's reaction Ru(chd)(CO)₃ → RuC₉H₈O₃*, with new covalent bonds wasn't searched here.", "The products of scission of one of its C–H bonds on the face's metal atoms didn't keep their bonds as DFT relaxed them."], "whole_molecule": {"held_by": "bonding of its O to the face's Ti", "shortest_distances_Å": {"its O to the face's Ti": 2.51}, "height_of_its_Ru_above_the_undisturbed_layer's_highest_heavy_atom_Å": 0.5, "bader_charge_of_the_bound_molecule_e": -0.05, "binding_energy_eV": {"r²SCAN+rVV10": -0.58, "rev-vdW-DF2": -0.36, "optB88-vdW": -0.68, "spread": "0.32 eV (55%)"}, "vibrations": "estimated", "desorption": {"log10_rate_constant_per_second": {"r²SCAN+rVV10": [12.8, "at once", "at once"], "rev-vdW-DF2": ["at once", "at once", "at once"], "optB88-vdW": [11.6, 13.0, "at once"]}}}}}, "precursor_on_a_layer_with_one_molecule_missing": {"TiN(100)": {"cell": "1.78 nm², with 220 atoms in the slab and its layer, 2×2 k-points and a cutoff of 540 eV", "not_searched": ["No attack on the inhibitor was searched, since none of the usual sorts suits it and this precursor.", "The clean face's reaction Ru(chd)(CO)₃ → C₉H₇O₃Ru* + H*, by C–H scission, with the H going to the face's N wasn't searched here.", "The clean face's reaction Ru(chd)(CO)₃ → RuC₉H₈O₃*, with new covalent bonds wasn't searched here.", "The products of scission of one of its C–H bonds on the face's metal atoms didn't keep their bonds as DFT relaxed them."], "whole_molecule": {"held_by": "bonding of its O to the face's Ti", "shortest_distances_Å": {"its O to the face's Ti": 2.27}, "height_of_its_Ru_above_the_undisturbed_layer's_highest_heavy_atom_Å": 0.1, "bader_charge_of_the_bound_molecule_e": -0.08, "binding_energy_eV": {"r²SCAN+rVV10": -0.93, "rev-vdW-DF2": -0.72, "optB88-vdW": -1.04, "spread": "0.32 eV (34%)"}, "vibrations": "estimated", "desorption": {"log10_prefactor_per_second_at_250_C": 18.5, "log10_rate_constant_per_second": {"r²SCAN+rVV10": [8.3, 10.3, 11.6], "rev-vdW-DF2": [10.8, 12.3, "at once"], "optB88-vdW": [6.9, 9.1, 10.6], "spread": [3.9, 3.2, null]}}}}}, "comparison": {"about": "These are calculated steps on ideal slabs, and no forecast of whether or where a film grows, even where the methods agree. A rule that we built on such steps called 22 of 50 published cases of selective deposition rightly (44%), where always saying “no selectivity” gets 25. What follows comes from the same states as the rates above. The precursor's uptake is how often an empty site gains it for at least a second. Where the bound molecule stays that long, every collision is assumed to count, less any that a calculated saddle before that state turns back. Otherwise it's the collisions times the chance of its likeliest reaction that leaves its central atom there. It has a range where a product can fall back or carry that atom off, or where the whole molecule, if it ignored its neighbours, would fill most sites but leaves within a second, as the further step that uses that state up takes a second or no time. Where r²SCAN+rVV10 has a by-product leave within that second, its calculated exit is the further step, and gives no range. By our own criterion the inhibitor stays where a lone molecule takes the layer's form within 100 s at 100 Pa, and then can't return to the gas within a second. A form that loses an H to a metal, or an acidic one to a bare metallic nitride's N or a metal's adsorbed O (whose hop to the metal is assumed), stays instead unless it's over 0.2 eV uphill in free energy, with that H adsorbed or gone as H₂ at 0.1 Pa, and always where we lack the H's energy. The layer is then taken to be complete, unless heat removes one of its molecules, or takes one over the top of a scission on a metal (other than a β hydrogen's), within a second, which may only thin it, and the precursor then has no rate. Nor has it where a form that wouldn't last crosses such a top, or loses one of two fragments other than H, sooner than it returns to the gas. Otherwise, where no form stays the surface is taken to be clean, though a few molecules may still break there, and where only another form does, whose layer wasn't calculated, the precursor has no rate. A layer is full by our own cut-off on what a further molecule gains, and a missing molecule's site is as it was before the inhibitor came. Further bonds, cross-links and reactions of a molecule's leftover ligands are left out, and only a few sorts of loss were searched. A form that has given off a by-product is assumed not to return, though on a hydroxylated oxide it might, by taking a neighbouring OH's proton.", "the_inhibitor's_fate": {"TiN(100)": {"note": "These leave out its decomposition, which has no calculated rate.", "r²SCAN+rVV10": ["stays unless it decomposes", "stays unless it decomposes", "stays unless it decomposes"], "rev-vdW-DF2": ["reacts too slowly to stay", "reacts too slowly to stay", "stays but may not fill its layer"], "optB88-vdW": ["stays unless it decomposes", "stays unless it decomposes", "stays unless it decomposes"]}, "Si₃N₄": {"r²SCAN+rVV10": ["reacts too slowly to stay", "reacts too slowly to stay", "reacts too slowly to stay"], "rev-vdW-DF2": ["reacts too slowly to stay", "reacts too slowly to stay", "reacts too slowly to stay"], "optB88-vdW": ["reacts too slowly to stay", "reacts too slowly to stay", "reacts too slowly to stay"], "HSE06-D3(BJ)": ["reacts too slowly to stay", "reacts too slowly to stay", "reacts too slowly to stay"], "ωB97M-V": ["reacts too slowly to stay", "reacts too slowly to stay", "reacts too slowly to stay"]}}, "log10_of_the_precursor's_uptake_on_TiN(100)_over_that_on_Si₃N₄": {"without the inhibitor": {"r²SCAN+rVV10": [14.9, "11.8 to 13.5", "9.8 to 11.9"], "rev-vdW-DF2": ["9.7 to 14.7", "7.6 to 11.5", "6.2 to 9.3"], "optB88-vdW": ["10.3 to 13.2", "8.1 to 11.3", "6.6 to 9.5"], "spread": [5.2, 4.2, 3.6]}}, "at_250_C": {"the inhibitor": "By r²SCAN+rVV10, on TiN(100) the inhibitor stays unless it decomposes, and on Si₃N₄ it reacts too slowly to stay. On TiN(100) the layer's form lasts only if the H that it loses is carried off. On TiN(100) no rate is given for the layer's loss by heat or H₂. By rev-vdW-DF2, on TiN(100) it reacts too slowly to stay.", "without the inhibitor": "By r²SCAN+rVV10, on TiN(100) the precursor is taken up by reacting (Ru(chd)(CO)₃ → C₉H₇O₃Ru* + H*, by C–H scission, on the face's metal atoms), at about 10^2 s⁻¹, or at about 10^4 s⁻¹ if the product of another path (Ru(chd)(CO)₃ → Ru(chd)(CO)₂* + CO*), which can fall back, is used up at once. On TiN(100) part of that reaction's way has no calculated top, so the rate may be too high. On TiN(100) that holds only if the H that it loses doesn't return. On Si₃N₄ the precursor is taken up by reacting (Ru(chd)(CO)₃ → Ru(chd)(CO)₂* + CO), at about 10^-9 s⁻¹. Its calculated uptake is at least tenfold faster on TiN(100) by all 3 methods."}}, "run_times": {"about": "Measured hours of all the calculations that this pair draws on, most of which other records share. A card is a GPU.", "programs": ["dft", "dft", "PET-MAD-S 1.6.0", "dft-python", "simple-dftd3 1.7"], "r²SCAN+rVV10": {"core_hours": 2223.7, "card_hours": 1.07}, "rev-vdW-DF2": {"core_hours": 169.27}, "optB88-vdW": {"core_hours": 220.04}, "HSE06-D3(BJ)": {"core_hours": 1.06, "card_hours": 0.11}, "ωB97M-V": {"core_hours": 1.78, "card_hours": 0.18}, "searches, and other runs": {"core_hours": 629.13, "card_hours": 0.26}}}